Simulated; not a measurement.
{"formula": "BaGa2AlGe", "space_group": "Imm2", "property": "Bader charges", "method": {"name": "r²SCAN, with Bader's analysis of the density", "program": "our DFT code", "known_error": "In our tests on over 100 crystals, our DFT code's and VASP's mean charges of an element differed by 0.01 e in the median, and by about 0.3 e at most, in perchlorates, where our DFT code's match a calculation with all the electrons."}, "notes": ["Sites are numbered by element in the order of the structure's list, and are given only where an element's atoms differ by 0.05 e or more.", "A Bader charge is not an oxidation state: in a salt it's usually smaller, and in an alloy it also counts how the atoms share the space.", "Our own script averages the atoms' charges, and gives any maximum of the density on a bond between two like atoms of a non-metal or metalloid to those atoms.", "Electrons between the atoms, as in an electride, count as an atom's unless the density has a maximum there."], "structure": {"cell": {"a": 4.572, "b": 4.726, "c": 10.524}, "sites": [["Ba", "2a", 0, 0, 0], ["Ga", "2a", 0, 0, 0.3694], ["Ga", "2b", 0, 0.5, 0.7467], ["Al", "2b", 0, 0.5, 0.249], ["Ge", "2a", 0, 0, 0.6206]], "relaxed_in": "r²SCAN", "starting_structure": "a calculated one from the Alexandria database"}, "values": {"mean_charges_e": {"Ba": 1.22, "Ga": -0.44, "Al": 0.94, "Ge": -1.27}, "charges_of_unlike_sites_e": {"Ga1": -0.74, "Ga2": -0.15}, "mean_basin_volumes_Å3": {"Ba": 26.2, "Ga": 22.3, "Al": 14.8, "Ge": 28.2}}, "ground_state": {"method": "r²SCAN", "program": "our DFT code", "energy_above_hull_meV_per_atom": 84, "magnetic_order": "none"}, "run_times": {"this_property": ["Our DFT code, r²SCAN single point with Bader charges (5 atoms, 864 k-points): 28 s on 4 vCPUs (AMD EPYC)."]}}